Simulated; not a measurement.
{"series": "Responses to fields and strains: Hf0.5Zr0.5O2 with 2n Al on cation sites and n W on cation sites, in a cell of 32 formula units, stress-free", "what_changes": "the number n", "about": "These values are gathered from the members' own records, and the series may have further members that aren't given here. A pair of members is compared in the methods that have both. The methods disagree on it if two put it in opposite orders, each by more than any stated margin, and it's otherwise too close to tell if one is within that margin. Signs are counted likewise. A percentage is null where the mean size is within the margin. Agreement between methods doesn't show that they're right.", "quantities": [{"quantity": "the polar phase's mean static permittivity", "methods_and_checks": ["DFT, for one domain at 0 K, from structures that the learned potential PET-MAD proposed. Each functional has its own relaxations. Against measurements, the static permittivity of stress-free cells in r²SCAN+rVV10 had errors of −31 to +145% (8 values) in HfO2 and its alloys and −11 to +27% (6 values) in ZrO2 and its alloys."], "members": [{"member": "n = 0 (Hf16Zr16O64)", "r²SCAN+rVV10": 22.9, "r²SCAN": 23.6, "PBEsol": 24.2, "LDA": 22.7, "HSE06": 22.7}, {"member": "n = 1 (Zr15Hf14Al2WO64)", "r²SCAN+rVV10": 24.5, "r²SCAN": 26.2, "PBEsol": 25.5, "LDA": 23.6, "HSE06": 25.7}, {"member": "n = 2 (Hf13Zr13Al4W2O64)", "r²SCAN+rVV10": 26.9, "PBEsol": 27.8, "LDA": 24.8}], "agreement": {"margin": 0.2, "all methods": {"on_each_member's_sign": {"agree": 3, "disagree": 0}, "on_each_pair's_order": {"agree": 3, "disagree": 0}}, "PBEsol against r²SCAN+rVV10": {"on_each_member's_sign": {"agree": 3, "disagree": 0}, "on_each_pair's_order": {"agree": 3, "disagree": 0}, "mean_difference": 1.07, "mean_absolute_difference_as_percent_of_the_mean_size": 4.3, "mean_absolute_difference_in_changes_between_members_as_percent_of_their_mean_size": 10.0}, "LDA against r²SCAN+rVV10": {"on_each_member's_sign": {"agree": 3, "disagree": 0}, "on_each_pair's_order": {"agree": 3, "disagree": 0}, "mean_difference": -1.07, "mean_absolute_difference_as_percent_of_the_mean_size": 4.3, "mean_absolute_difference_in_changes_between_members_as_percent_of_their_mean_size": 47.5}, "r²SCAN against r²SCAN+rVV10": {"on_each_member's_sign": {"agree": 2, "disagree": 0}, "on_each_pair's_order": {"agree": 1, "disagree": 0}, "mean_difference": 1.2, "mean_absolute_difference_as_percent_of_the_mean_size": 5.1, "mean_absolute_difference_in_changes_between_members_as_percent_of_their_mean_size": 62.5}, "HSE06 against r²SCAN+rVV10": {"on_each_member's_sign": {"agree": 2, "disagree": 0}, "on_each_pair's_order": {"agree": 1, "disagree": 0}, "mean_difference": 0.5, "mean_absolute_difference_as_percent_of_the_mean_size": 3.0, "mean_absolute_difference_in_changes_between_members_as_percent_of_their_mean_size": 87.5}}}, {"quantity": "the polar phase's e33, in C/m²", "methods_and_checks": ["DFT, for one domain at 0 K, from structures that the learned potential PET-MAD proposed. Each functional has its own relaxations. Signs are for an axis along the polarisation, as counted from the fluorite structure. This quantity wasn't checked against measurements in HfO2 or ZrO2."], "members": [{"member": "n = 0 (Hf16Zr16O64)", "r²SCAN+rVV10": -1.52, "r²SCAN": -1.37, "PBEsol": -1.44, "LDA": -1.61, "HSE06": -1.35}, {"member": "n = 1 (Zr15Hf14Al2WO64)", "r²SCAN+rVV10": -1.95, "r²SCAN": -2.01, "PBEsol": -1.78, "LDA": -1.82, "HSE06": -2.04}, {"member": "n = 2 (Hf13Zr13Al4W2O64)", "r²SCAN+rVV10": -2.22, "PBEsol": -2.08, "LDA": -2.1}], "agreement": {"margin": 0.015, "all methods": {"on_each_member's_sign": {"agree": 3, "disagree": 0}, "on_each_pair's_order": {"agree": 3, "disagree": 0}}, "PBEsol against r²SCAN+rVV10": {"on_each_member's_sign": {"agree": 3, "disagree": 0}, "on_each_pair's_order": {"agree": 3, "disagree": 0}, "mean_difference": 0.13, "mean_absolute_difference_as_percent_of_the_mean_size": 6.9, "mean_absolute_difference_in_changes_between_members_as_percent_of_their_mean_size": 12.9}, "LDA against r²SCAN+rVV10": {"on_each_member's_sign": {"agree": 3, "disagree": 0}, "on_each_pair's_order": {"agree": 3, "disagree": 0}, "mean_difference": 0.0533, "mean_absolute_difference_as_percent_of_the_mean_size": 6.0, "mean_absolute_difference_in_changes_between_members_as_percent_of_their_mean_size": 31.4}, "r²SCAN against r²SCAN+rVV10": {"on_each_member's_sign": {"agree": 2, "disagree": 0}, "on_each_pair's_order": {"agree": 1, "disagree": 0}, "mean_difference": 0.045, "mean_absolute_difference_as_percent_of_the_mean_size": 6.1, "mean_absolute_difference_in_changes_between_members_as_percent_of_their_mean_size": 48.8}, "HSE06 against r²SCAN+rVV10": {"on_each_member's_sign": {"agree": 2, "disagree": 0}, "on_each_pair's_order": {"agree": 1, "disagree": 0}, "mean_difference": 0.04, "mean_absolute_difference_as_percent_of_the_mean_size": 7.5, "mean_absolute_difference_in_changes_between_members_as_percent_of_their_mean_size": 60.5}}}, {"quantity": "the polar phase's d33 with its plane clamped, in pm/V", "methods_and_checks": ["DFT, for one domain at 0 K, from structures that the learned potential PET-MAD proposed. Each functional has its own relaxations. Signs are for an axis along the polarisation, as counted from the fluorite structure. This quantity wasn't checked against measurements in HfO2 or ZrO2."], "members": [{"member": "n = 0 (Hf16Zr16O64)", "r²SCAN+rVV10": -3.88, "r²SCAN": -3.48, "PBEsol": -3.82, "LDA": -4.16, "HSE06": -3.32}, {"member": "n = 1 (Zr15Hf14Al2WO64)", "note": "Its own record lists a doubt. The polar phase's softest strain has a modulus of 76 GPa in r²SCAN+rVV10, 52 GPa in r²SCAN, 72 GPa in PBEsol, 83 GPa in LDA and 44 GPa in HSE06, so the constants d that involve it are uncertain.", "r²SCAN+rVV10": -5.19, "r²SCAN": -5.5, "PBEsol": -4.88, "LDA": -4.75, "HSE06": -5.54}, {"member": "n = 2 (Hf13Zr13Al4W2O64)", "note": "Its own record lists a doubt. The polar phase's softest strain has a modulus of 36 GPa in r²SCAN+rVV10, 33 GPa in PBEsol and 58 GPa in LDA, so the constants d that involve it are uncertain.", "r²SCAN+rVV10": -7.0, "PBEsol": -7.02, "LDA": -6.2}], "agreement": {"margin": 0.05, "all methods": {"on_each_member's_sign": {"agree": 3, "disagree": 0}, "on_each_pair's_order": {"agree": 3, "disagree": 0}}, "PBEsol against r²SCAN+rVV10": {"on_each_member's_sign": {"agree": 3, "disagree": 0}, "on_each_pair's_order": {"agree": 3, "disagree": 0}, "mean_difference": 0.117, "mean_absolute_difference_as_percent_of_the_mean_size": 2.4, "mean_absolute_difference_in_changes_between_members_as_percent_of_their_mean_size": 10.6}, "LDA against r²SCAN+rVV10": {"on_each_member's_sign": {"agree": 3, "disagree": 0}, "on_each_pair's_order": {"agree": 3, "disagree": 0}, "mean_difference": 0.32, "mean_absolute_difference_as_percent_of_the_mean_size": 9.5, "mean_absolute_difference_in_changes_between_members_as_percent_of_their_mean_size": 34.6}, "r²SCAN against r²SCAN+rVV10": {"on_each_member's_sign": {"agree": 2, "disagree": 0}, "on_each_pair's_order": {"agree": 1, "disagree": 0}, "mean_difference": 0.045, "mean_absolute_difference_as_percent_of_the_mean_size": 7.8, "mean_absolute_difference_in_changes_between_members_as_percent_of_their_mean_size": 54.2}, "HSE06 against r²SCAN+rVV10": {"on_each_member's_sign": {"agree": 2, "disagree": 0}, "on_each_pair's_order": {"agree": 1, "disagree": 0}, "mean_difference": 0.105, "mean_absolute_difference_as_percent_of_the_mean_size": 10.0, "mean_absolute_difference_in_changes_between_members_as_percent_of_their_mean_size": 69.5}}}, {"quantity": "the tetragonal phase's mean static permittivity", "methods_and_checks": ["DFT, for one domain at 0 K, from structures that the learned potential PET-MAD proposed. Each functional has its own relaxations. Against measurements, the static permittivity of stress-free cells in r²SCAN+rVV10 had errors of −31 to +145% (8 values) in HfO2 and its alloys and −11 to +27% (6 values) in ZrO2 and its alloys."], "members": [{"member": "n = 0 (Hf16Zr16O64)", "r²SCAN+rVV10": 60.2, "r²SCAN": 77.3, "PBEsol": 63.4, "LDA": 46.2, "HSE06": 62.9}, {"member": "n = 1 (Zr15Hf14Al2WO64)", "note": "In every method the tetragonal cell has distorted with the cell's own period, and only 48 to 62% of the Hf and Zr that could have eight bonds keep them. That can halve its permittivity. In r²SCAN+rVV10 the tetragonal cell would deform if it were wholly free, so its permittivity is only that of a held cell. The other methods weren't tested for that.", "PBEsol": 55.5, "LDA": 41.5}, {"member": "n = 2 (Hf13Zr13Al4W2O64)", "note": "In every method the tetragonal cell has distorted with the cell's own period, and only 38 to 69% of the Hf and Zr that could have eight bonds keep them. That can halve its permittivity.", "r²SCAN+rVV10": 30.0, "r²SCAN": 32.1, "PBEsol": 31.9, "LDA": 29.6, "HSE06": 33.0}]}, {"quantity": "the monoclinic phase's mean static permittivity", "methods_and_checks": ["DFT, for one domain at 0 K, from structures that the learned potential PET-MAD proposed. Each functional has its own relaxations. Against measurements, the static permittivity of stress-free cells in r²SCAN+rVV10 had errors of −31 to +145% (8 values) in HfO2 and its alloys and −11 to +27% (6 values) in ZrO2 and its alloys."], "members": [{"member": "n = 0 (Hf16Zr16O64)", "r²SCAN+rVV10": 18.5, "r²SCAN": 18.8, "PBEsol": 19.4, "LDA": 18.5, "HSE06": 18.1}, {"member": "n = 1 (Zr15Hf14Al2WO64)", "r²SCAN+rVV10": 19.0, "r²SCAN": 19.3, "PBEsol": 19.9, "LDA": 18.9, "HSE06": 18.7}, {"member": "n = 2 (Hf13Zr13Al4W2O64)", "r²SCAN+rVV10": 20.4, "r²SCAN": 20.7, "PBEsol": 20.6, "LDA": 19.7, "HSE06": 20.4}], "agreement": {"margin": 0.2, "all methods": {"on_each_member's_sign": {"agree": 3, "disagree": 0}, "on_each_pair's_order": {"agree": 3, "disagree": 0}}, "r²SCAN against r²SCAN+rVV10": {"on_each_member's_sign": {"agree": 3, "disagree": 0}, "on_each_pair's_order": {"agree": 3, "disagree": 0}, "mean_difference": 0.3, "mean_absolute_difference_as_percent_of_the_mean_size": 1.6, "mean_absolute_difference_in_changes_between_members_as_percent_of_their_mean_size": 0.0}, "PBEsol against r²SCAN+rVV10": {"on_each_member's_sign": {"agree": 3, "disagree": 0}, "on_each_pair's_order": {"agree": 3, "disagree": 0}, "mean_difference": 0.667, "mean_absolute_difference_as_percent_of_the_mean_size": 3.5, "mean_absolute_difference_in_changes_between_members_as_percent_of_their_mean_size": 36.8}, "LDA against r²SCAN+rVV10": {"on_each_member's_sign": {"agree": 3, "disagree": 0}, "on_each_pair's_order": {"agree": 3, "disagree": 0}, "mean_difference": -0.267, "mean_absolute_difference_as_percent_of_the_mean_size": 1.4, "mean_absolute_difference_in_changes_between_members_as_percent_of_their_mean_size": 36.8}, "HSE06 against r²SCAN+rVV10": {"on_each_member's_sign": {"agree": 3, "disagree": 0}, "on_each_pair's_order": {"agree": 3, "disagree": 0}, "mean_difference": -0.233, "mean_absolute_difference_as_percent_of_the_mean_size": 1.2, "mean_absolute_difference_in_changes_between_members_as_percent_of_their_mean_size": 21.1}}}]}